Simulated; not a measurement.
{"formula": "SiP", "space_group": "Cmc2_1", "property": "point defect", "of": {"defect": "O on P's site", "site": ["P", "4a", 0, 0.1138, 0.3521]}, "method": {"name": "DD-RSH-CAM supercell at one k-point, with the atoms held where r²SCAN+rVV10 left them after a search in PBEsol, and corrected for its size", "program": "VASP 6.6.1, with our DFT code for the band gap and the permittivities, and pydefect 0.10.1 for the correction", "known_error": "Seventeen donors' levels were 0.19 eV from measured ones on average, but the six deeper than 0.1 eV were 0.4 off and the worst 1.7."}, "notes": ["Only the nearest neighbours are listed, so longer bonds may be left out.", "The remaining notes are on the crystal's structure and ground state.", "The gap in r²SCAN+rVV10 is typically 20 to 30% too narrow, by our tests."], "caution": "Some of these results are doubtful; see the notes after them.", "values": {"host_band_gap_eV": 1.97, "stable_charges": [1, 0, -1], "transition_levels": [{"charges": "+1/0", "above_valence_band_eV": 0.8, "below_conduction_band_eV": 1.17}, {"charges": "0/-1", "above_valence_band_eV": 0.89, "below_conduction_band_eV": 1.08}]}, "structure": {"cell": {"a": 3.518, "b": 20.508, "c": 13.829}, "sites": [["Si", "4a", 0, 0.0599, 0], ["Si", "4a", 0, 0.1707, 0.0416], ["Si", "4a", 0, 0.202, 0.6129], ["Si", "4a", 0, 0.205, 0.4438], ["Si", "4a", 0, 0.4326, 0.9288], ["Si", "4a", 0, 0.4356, 0.0981], ["P", "4a", 0, 0.0004, 0.6401], ["P", "4a", 0, 0.1138, 0.3521], ["P", "4a", 0, 0.2311, 0.9018], ["P", "4a", 0, 0.3106, 0.6423], ["P", "4a", 0, 0.3444, 0.1897], ["P", "4a", 0, 0.4589, 0.3993]], "relaxed_in": "r²SCAN+rVV10", "starting_structure": "a measured one from the Crystallography Open Database"}, "ground_state": {"method": "r²SCAN+rVV10", "program": "our DFT code", "energy_above_hull_meV_per_atom": 0, "magnetic_order": "none"}, "notes_on_the_results": {"notes": ["Charges from +1 to −1 were calculated, in a supercell of 72 atoms whose images lie 10.6 Å apart. There, at one mean-value k-point, away from Γ, VASP relaxed eleven defect structures with PBEsol, and then, with r²SCAN+rVV10, the best at each charge that the defect held. A relaxation stops, often at its first step in the second functional, once it is predicted to gain under 4 meV more in the first or 8 meV in the second, and that gain is counted. One that runs out of steps may have up to 50 meV left. The size correction (after Kumagai and Oba) uses a static permittivity of 6.8 to 10.8 by axis. Of three sites it is on the one that is lowest at a charge of +1, by 0.10 and 0.13 eV in PBEsol. Its other charges were started only there, and on another site its levels may differ. Of the six sites that P has, only three were calculated.", "VASP then ran DD-RSH-CAM on three of the defect's structures and on the perfect cell, with the atoms held. Those are the states that were stable in r²SCAN or might become so, and the hybrid hasn't tested any other charge. The valence-band top is the perfect cell's highest level, moved by r²SCAN's step from its k-point to the true top, and the gap of 2.0 eV is DD-RSH-CAM's by our DFT code. DD-RSH-CAM's share of exact exchange falls from 100% at short range to 12% at long range, which is the inverse of the crystal's electronic permittivity, and is half way between at 0.4 Å.", "As the Fermi level rises through the gap, the defect's charge goes from +1 to 0, then −1. (+1/0) lies 0.80 eV above the valence-band top and 1.17 eV below the conduction-band bottom. (0/−1) lies 0.89 eV above the valence-band top and 1.08 eV below the conduction-band bottom.", "Counting from the valence-band top, the study from r²SCAN+rVV10's energies, in HSE06's gap of 1.9 eV, has (+1/0) at 0.71 eV; (0/−1) at 0.86 eV. That puts (+1/0) 1.17 eV and (0/−1) 1.02 eV below HSE06's conduction-band bottom.", "At a charge of +1, it has 3 Si at 1.85 to 1.90 Å, where P had 3 Si at 2.26 Å, and lies 0.8 Å off the site. At a charge of 0, with one unpaired electron and 54% of the atoms' spin on one Si, it has 2 Si at 1.70 Å, where P had 3 Si at 2.26 Å (of which 1 Si is now 2.73 Å away), and lies 0.8 Å off the site. At a charge of −1, it has 2 Si at 1.65 to 1.71 Å, where P had 3 Si at 2.26 Å (of which 1 Si is now 2.83 Å away), and lies 0.9 Å off the site.", "The charge 0 is stable by only 0.04 eV, which is within this method's error, so it may not be stable at all."]}, "run_times": {"this_property": ["Our DFT code, r²SCAN DFPT permittivity and Born charges with their ground state (24 atoms, 40 k-points, further k-points of its own for the field's response): 90 s on 16 vCPUs (AMD EPYC).", "Our DFT code, RPA@r²SCAN dielectric matrix at one q-point with its ground state (24 atoms, 3 k-points, 2,081 empty bands, 150 eV screening cutoff): 4.1 min on 16 vCPUs (AMD EPYC).", "Our DFT code, DD-RSH-CAM single point (24 atoms, 40 k-points): 2.1 min on 32 vCPUs (AMD EPYC).", "Our DFT code, DD-RSH-CAM's screened stand-in single point with band energies (24 atoms, 40 k-points, bands at 5 k-points): 3.4 min on 32 vCPUs (AMD EPYC).", "Our DFT code, r²SCAN single point (24 atoms, 20 k-points): 20 s on 4 vCPUs (AMD EPYC).", "Our DFT code, r²SCAN single point (24 atoms, 135 k-points): 18 s on 16 vCPUs (AMD EPYC).", "Our DFT code, r²SCAN single point with band energies, 3 runs (24 atoms, 20 k-points): from 9 s (bands at 15 k-points) to 26 s (bands at 67 k-points) on 16 vCPUs (AMD EPYC), summing to 50 s.", "Our DFT code, HSE06 single point with band energies (24 atoms, 40 k-points, bands at 5 k-points): 3.5 min on 32 vCPUs (AMD EPYC).", "Our DFT code, r²SCAN single point with band energies (24 atoms, 81 k-points, bands at 4 k-points): 11 s on 16 vCPUs (AMD EPYC).", "Our DFT code, r²SCAN DFPT Γ-point phonons, permittivity and Born charges with their ground state (24 atoms, 40 k-points, further k-points of its own for the field's response): 2.0 min on 16 vCPUs (AMD EPYC).", "pydefect, finite-size charge corrections, 12 runs: 2 s each on 4 vCPUs (AMD EPYC), summing to 24 s.", "Its runs, timed or not, include those on the perfect crystal, and the semilocal search for the defect's structures."]}}